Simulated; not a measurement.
{"formula": "BaAg2SiSe2S2", "space_group": "C2", "property": "refractive index and optical absorption", "method": {"name": "r²SCAN+rVV10 by independent particles, moved to HSE06's gap, without excitons, local fields, phonons or spin–orbit coupling", "program": "dft", "known_error": "In our tests on 54 crystals with direct gaps over 1.2 eV, it missed the refractive index measured below the gap by 3% on average, while Abbe numbers were about a quarter too high, and absorption near the edge was often only half the measured."}, "notes": ["The onsets share the error of HSE06's gap. In our tests on 80 compounds of Cu or Ag, HSE06 missed the measured gap by 0.35 eV on average, and was usually too narrow.", "Coordinates of k are in the reciprocal axes of the conventional cell.", "The remaining notes are on the crystal's structure and ground state.", "r²SCAN+rVV10 puts Cu's and Ag's filled d levels too high, so such a compound's gap is typically 0.6 to 1.1 eV too narrow, and can close."], "values": {"refractive_index_at_long_wavelengths": 2.46, "electronic_permittivity": 6.07, "refractive_index_at_589_nm": 2.63, "refractive_index_at_589_nm_by_polarisation": {"nearly perpendicular to the bc plane": 2.48, "at 6° from c": 2.7, "along b": 2.7}, "birefringence_at_long_wavelengths": 0.181, "birefringence_at_589_nm": 0.222, "abbe_number": null, "onset_of_direct_absorption_at_1_per_μm_eV": 2.84, "onset_above_band_gap_eV": 1.25, "onset_of_direct_absorption_at_10_per_μm_eV": 3.39, "direct_absorption_at_589_nm_per_μm": 0, "efficiency_of_an_ideal_solar_cell_0.5_μm_thick_by_direct_absorption_percent": 3.7}, "structure": {"cell": {"a": 10.549, "b": 6.901, "c": 6.897, "beta": 129.69}, "sites": [["Ag", "4c", 0.25, 0, 0.263], ["Ba", "2a", 0, 0.5141, 0], ["Si", "2b", 0, 0.9881, 0.5], ["Se", "4c", 0.1486, 0.1872, 0.8414], ["S", "4c", 0.1537, 0.8131, 0.4725]], "relaxed_in": "r²SCAN+rVV10", "starting_structure": "a calculated one from the Open Quantum Materials Database"}, "ground_state": {"method": "r²SCAN+rVV10", "program": "dft", "energy_above_hull_meV_per_atom": 13, "magnetic_order": "none"}, "notes_on_the_results": {"notes": ["Every transition is moved up by 0.56 eV, which makes the least direct gap 2.18 eV, as in HSE06. The band gap in HSE06 is 1.59 eV, and without phonons nothing is absorbed between the two.", "The transition across r²SCAN+rVV10's least direct gap, at the zone-boundary point k = (1, 0, 0), is forbidden or nearly so: its Kane energy 2|p|²/m is under 0.01 eV. The first transition at that point whose mean Kane energy is 1 eV or more lies 1.65 eV higher.", "Direct absorption that is under 1 per μm, but can still matter in a thick piece, begins at the least direct gap of 2.18 eV.", "Some polarisation reaches 1 per μm at 2.74 eV, and at 2.99 eV all of them do, a spread of 0.25 eV. The first polarisation lies at 52° from a and the last at 20° from c, 83° apart.", "Up to 9 eV, the mean ε₂, smoothed by 0.1 eV, has a peak of 8.4 at 6.2 eV.", "The mean index rises by 0.1533 from 656 to 486 nm, for an Abbe number of 10.6, which doesn't count, since the crystal absorbs at or near those wavelengths.", "Sunlight (AM1.5G) offers 25.8 mA/cm² above the band gap of 1.59 eV, of which a film 500 nm thick on a mirror, with no reflection at its front, absorbs 3.3 by direct transitions. With only the radiative loss of a perfect absorber with that gap, a film's efficiency would be 3.7%. With so indirect a gap a real film also absorbs with a phonon's help, as silicon does, and could be far more efficient."]}, "run_times": {"this_property": ["HSE06 single point with band energies (8 atoms, 100 k-points, bands at 3 k-points): 30 s on 16 vCPUs (AMD EPYC).", "r²SCAN+rVV10 single point with independent-particle optics (8 atoms, 96 k-points, 48-point k-mesh for the optics, 89 bands, k·p interpolation between the k-points): 55 s on 4 vCPUs (AMD EPYC).", "r²SCAN+rVV10 single point with independent-particle optics (8 atoms, 96 k-points, 1 k-point for the optics, 20 empty bands): 34 s on 4 vCPUs (AMD EPYC).", "Together these used 14 vCPU-minutes."]}}